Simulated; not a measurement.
{"series": "SiCl* → Cl* + Si* on NbSi₂(10-12)", "what_changes": "the layer that covers the face", "about": "These values are gathered from the members' own records, and the series may have further members that aren't given here. A pair of members is compared in the methods that have both. The methods disagree on it if two put it in opposite orders, each by more than any stated margin, and it's otherwise too close to tell if one is within that margin. Signs are counted likewise. A percentage is null where the mean size is within the margin. Agreement between methods doesn't show that they're right.", "quantities": [{"quantity": "the top above the reactants, in eV", "methods_and_checks": ["Plane-wave PAW DFT. rev-vdW-DF2 made the structures and vibrations, from starts that learned potentials proposed, and r²SCAN+rVV10, optB88-vdW and RPBE are single points on those structures. optB88-vdW is close kin to rev-vdW-DF2, so their agreement shows little. RPBE has no dispersion, so it binds large fragments too weakly, to the slab and to each other. A star marks what is adsorbed. Energies are electronic, with no zero-point energy unless they say so. PET-MAD ran with D3 dispersion. A covered cell keeps its whole layer, and no barrier to getting through that is counted. Against 15 barriers of small molecules on Ru, Rh, Ir and NiAl, derived from measurements (three are those of functionals that match molecular beams, one of them RPBE), the mean absolute error was 0.41 eV (46% of the mean size) in rev-vdW-DF2, 0.50 (55%) in r²SCAN+rVV10, 0.35 (39%) in optB88-vdW and 0.16 (18%) in RPBE. On average rev-vdW-DF2 put the 7 from the gas 0.56 eV (77%) too low, the 5 splittings on the surface 0.29 eV (31%) too low and the 3 recombinations 0.28 eV (22%) too high. In rev-vdW-DF2, 29 differences between them of over 0.2 eV (0.87 on average) were 58% off, and 86% had the right sign. So rev-vdW-DF2 missed our pass mark (0.2 eV and 25%, with differences under 50% off and 85% right in sign). RPBE met it. Trends between faces are barely tested. No measured case had a halogen, a precursor or a large ligand, or was on Mo or a silicide. That check is of clean faces. Among spectators only two values were checked, water's binding among O on Ru and CO's barrier to burning among O on Rh (with 0.44 of a layer, against the measured 0.5), and the mean absolute error was 0.18 eV (20% of the mean size) in rev-vdW-DF2, 0.33 (37%) in r²SCAN+rVV10, 0.18 (21%) in optB88-vdW and 0.27 (30%) in RPBE. These are too few for a pass."], "members": [{"member": "none", "rev-vdW-DF2": 0.69, "r²SCAN+rVV10": 0.89, "optB88-vdW": 0.71, "RPBE": 0.83}, {"member": "N*, 6 in the cell, or 3.9 a nm²", "note": "Its own record lists doubts. ", "rev-vdW-DF2": 0.41, "r²SCAN+rVV10": 0.61, "optB88-vdW": 0.41, "RPBE": 0.73}], "agreement": {"margin": 0.05, "all methods but RPBE": {"on_each_member's_sign": {"agree": 2, "disagree": 0}, "on_each_pair's_order": {"agree": 1, "disagree": 0}}, "all methods": {"on_each_member's_sign": {"agree": 2, "disagree": 0}, "on_each_pair's_order": {"agree": 1, "disagree": 0}}, "r²SCAN+rVV10 against rev-vdW-DF2": {"on_each_member's_sign": {"agree": 2, "disagree": 0}, "on_each_pair's_order": {"agree": 1, "disagree": 0}, "mean_difference": 0.2, "mean_absolute_difference_as_percent_of_the_mean_size": 36.4, "mean_absolute_difference_in_changes_between_members_as_percent_of_their_mean_size": 0.0}, "optB88-vdW against rev-vdW-DF2": {"on_each_member's_sign": {"agree": 2, "disagree": 0}, "on_each_pair's_order": {"agree": 1, "disagree": 0}, "mean_difference": 0.01, "mean_absolute_difference_as_percent_of_the_mean_size": 1.8, "mean_absolute_difference_in_changes_between_members_as_percent_of_their_mean_size": 7.1}, "RPBE against rev-vdW-DF2": {"on_each_member's_sign": {"agree": 2, "disagree": 0}, "on_each_pair's_order": {"agree": 1, "disagree": 0}, "mean_difference": 0.23, "mean_absolute_difference_as_percent_of_the_mean_size": 41.8, "mean_absolute_difference_in_changes_between_members_as_percent_of_their_mean_size": 64.3}}}]}